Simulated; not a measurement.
{"formula": "Mg3CoRh2Sn3", "space_group": "P-62m", "property": "magnetic moments under pressure", "method": {"name": "r²SCAN, from cells of slightly less and more volume with the shape and atoms relaxed, at 0 K", "program": "dft", "known_error": "In our tests of r²SCAN on three strongly magnetic metals, the net moment's fall with pressure was within 12% of the measured one in two of them, but three times too small in YFe₂, and in 29 crystals whose d ln m/d ln V was 1 or more, another meta-GGA found no magnetic order in half, and typically differed by a factor of two in the rest."}, "notes": ["The values leave out spin–orbit coupling.", "The remaining notes are on the crystal's structure and ground state.", "r²SCAN puts the magnetic metals Cr, Fe and Co too low in energy beside many of their compounds, so one that has been made can seem unstable, most of all where that element is among its competing phases.", "r²SCAN can give a metal moments that are too large, or that the real one lacks, and can choose the wrong order."], "caution": "The crystal's structure or ground state is in some doubt; see the notes after the results.", "values": {"log_moment_slope_with_log_volume": 3.64, "hydrostatic_bulk_modulus_GPa": 100}, "structure": {"cell": {"a": 7.45, "c": 3.271}, "sites": [["Mg", "3f", 0.3886, 0, 0], ["Co", "1a", 0, 0, 0], ["Rh", "2d", "1/3", "2/3", 0.5], ["Sn", "3g", 0.7243, 0, 0.5]], "relaxed_in": "r²SCAN", "starting_structure": "a calculated one from the Alexandria database"}, "ground_state": {"method": "r²SCAN", "program": "dft", "energy_above_hull_meV_per_atom": 72, "magnetic_order": "ferromagnetic", "kind_of_order_is_decided_in_this_method": false}, "notes_on_the_results": {"notes": ["With 2% less and more volume (steps of 0.02 in ln V), and the shape and atoms relaxed, in the same magnetic order, the pressure changes by +2.11 and −1.90 GPa, which is a bulk modulus of 100 GPa. Each 1% of volume changes a by 0.22% and c by 0.55%.", "The integral of the spin density's size, which is 0.14 μB per atom, changes by −6.88% when squeezed and by +7.67% when stretched, so d ln m/d ln V is 3.64. The net moment changes by −0.038 and +0.046 μB per formula unit.", "The remaining notes are on the crystal's structure and ground state.", "The magnetic order is undecided, since the lowest states are too close to rank with confidence."]}, "run_times": {"this_property": ["r²SCAN relaxation in a fixed cell, 7 runs (9 atoms, 735 k-points, spin-polarised): from 14 s (2 steps) to 51 s (4 steps) on 16 vCPUs, summing to 3.2 min."]}}